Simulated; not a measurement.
{"formula": "Ge2SiO6", "space_group": "C2/c", "property": "point defect", "of": {"defect": "Si vacancy"}, "method": {"name": "r²SCAN supercell at one k-point, searched from several starting structures in PBEsol, corrected for its size, and set against HSE06's band edges", "program": "VASP 6.6.1, with our DFT code for the band edges and the permittivity, and pydefect 0.10.1 for the correction"}, "notes": ["Charges from +4 to −4 were calculated, in a supercell of 72 atoms whose images lie 10.6 Å apart. There, at one mean-value k-point, away from Γ, VASP relaxed 61 defect structures with PBEsol, and then, with r²SCAN, the best at each charge that the defect held. A relaxation stops, often at its first step in the second functional, once it is predicted to gain under 4 meV more in the first or 8 meV in the second, and that gain is counted. One that runs out of steps may have up to 50 meV left. The size correction (after Kumagai and Oba) uses a static permittivity of 4.0 to 5.1 by axis.", "Only the nearest neighbours are listed, so longer bonds may be left out.", "The remaining notes are on the crystal's structure and ground state.", "The crystal's structure is within 0.1 Å of space group Ibam.", "The gap in r²SCAN is typically 20 to 30% too narrow, by our tests."], "caution": "Some of these results are doubtful; see the notes after them.", "values": {"stable_charges": null, "transition_levels": null, "formation_energy_with_fermi_level_at_valence_band_top_eV": null, "formation_energy_with_fermi_level_in_mid_gap_eV": null}, "structure": {"cell": {"a": 10.689, "b": 11.198, "c": 5.162, "beta": 118.77}, "sites": [["Ge", "8f", 0.2495, 0.0839, 0.378], ["Si", "4e", 0, 0.2509, 0.25], ["O", "8f", 0.0983, 0.3329, 0.537], ["O", "8f", 0.0989, 0.169, 0.1604], ["O", "8f", 0.2485, 0.0496, 0.7076]], "relaxed_in": "r²SCAN", "starting_structure": "a calculated one from the Alexandria database"}, "ground_state": {"method": "r²SCAN", "program": "our DFT code", "energy_above_hull_meV_per_atom": 76, "magnetic_order": "none"}, "notes_on_the_results": {"notes": ["The band edges are HSE06's, by our DFT code, 5.9 eV apart. Aligned by the mean electrostatic potential, HSE06's valence-band top lies 0.87 eV below r²SCAN's, and its conduction-band bottom 0.36 eV above r²SCAN's, whose gap is 4.68 eV with the supercell's settings. Unless it is said below, a deep level stays put while those edges move, so its depth changes by that edge's shift.", "The defect's levels aren't settled, since at a charge of +3, 0 and −4 the whole cell rearranged. Started from the same rearrangement, the perfect supercell gains nothing that matters in PBEsol, so the rearrangement is the defect's own, and reaches too far for this cell.", "The study goes on without counting those runs of the defect, so none of the numbers below is settled. That leaves no calculated state at a charge of −4, though one there may be stable. It may lie far lower, so any formation energy below may be far too high, and any charge beyond those that were calculated is a guess. As the Fermi level rises through the gap, the defect's charge goes from +3 to +1, then 0, then −1, then −2. (+3/+1) lies 0.32 eV above the valence-band top and 5.58 eV below the conduction-band bottom. It takes more than one electron at once (negative U), and there the charge +2 lies 0.18 eV higher. (+1/0) lies 1.65 eV above the valence-band top and 4.26 eV below the conduction-band bottom. (0/−1) lies 2.08 eV above the valence-band top and 3.82 eV below the conduction-band bottom. (−1/−2) lies 4.23 eV above the valence-band top and 1.68 eV below the conduction-band bottom.", "At a charge of −2, one O atom nearby moves 1.4 Å, and then has 1 O at 1.45 Å, while 4 other O atoms move 0.7 to 1.3 Å. At a charge of −1, with one unpaired electron and 91% of the atoms' spin on two O, one O atom nearby moves 1.3 Å, and then has 1 O at 1.34 Å, while 5 other O atoms move 0.7 to 1.2 Å. At a charge of 0, its 4 nearest O (at first 1.63 Å away) move about 0.05 Å inwards, and 4 atoms have between them formed 2 O–O bonds of 1.47 Å. At a charge of +1, with one unpaired electron and 92% of the atoms' spin on four O, its 4 nearest O (at first 1.63 Å away) move about 0.1 Å inwards, and 4 atoms have between them formed 2 O–O bonds of 1.40 Å. At a charge of +3, with one unpaired electron and 66% of the atoms' spin on two O, one O atom nearby moves 2.8 Å, into the empty site, and then has 1 O at 1.22 Å, and 4 atoms have between them formed 2 O–O bonds of 1.22 to 1.33 Å.", "Formation energy, not settled: 5.23 eV with the Fermi level in mid-gap (3.80 eV at the valence-band top and 0.60 eV at the conduction-band bottom), under the conditions of growth that favour the defect most, with a chemical potential, counted from the element at 0 K, of −6.86 eV for Si, in equilibrium with O₂ gas at 1000 K and 1 bar and solid SiO₂ from the Materials Project. Under the conditions that favour it least, it costs 3.25 eV more. These energies put the crystal 76 meV per atom above its competing phases of other formulas, so it is taken as level with them, which narrows the chemical potentials' range or fixes them.", "At a charge of 0 the defect can capture an electron from the conduction-band bottom, which frees 3.82 eV. Its luminescence isn't settled, since its levels aren't, so these numbers are only for information. The atoms then rearrange, by 20.2 amu^½ Å in mass-weighted distance, and give 4.07 eV to phonons, which is more than that, so it gives off no light. Of that relaxation, 0.23 eV is the correction for the cell's size, mostly for the ions' polarisation beyond it. The motion and its forces are only those within the cell. An atom moves by 1.5 Å or more, so that distance is too long if a like site lies nearer. By the forces that set off that motion, the phonons' mean energy is 13 meV, and so the Huang–Rhys factor is 302. The two states' parabolas cross 0.00 eV up, which is the classical barrier to capture without light. Any error in HSE06's gap passes into these energies.", "At a charge of +4, +3, +1, 0 and −4 at least one starting structure didn't settle, or rearranged the whole cell, and is left out. At a charge of −2 or above, the vacancy's holes can bond the anions around it in many ways. So further starting structures brought those anions together, or moved one towards the empty site. The most promising new structures, if any, were also relaxed in r²SCAN, and count where it finds them clearly lower. A still lower one isn't ruled out.", "These further numbers aren't settled. States at a charge of +3, 0 and −4 aren't counted, since the whole cell rearranged. If they are counted, then by r²SCAN's own states, at +4, +3, +2, +1, 0, −1, −2, −3 and −4, (+3/0) lies 0.40 eV above the valence-band top, (0/−1) lies 2.26 eV below the conduction-band bottom and (−2/−4) lies 0.50 eV below the conduction-band bottom. The formation energy in mid-gap is then 4.53 eV, under the conditions of growth that favour the defect most."], "on_the_method": {"known_error": "This sort of defect wasn't checked systematically, but donors' levels deeper than 0.1 eV were 0.4 eV from measured ones on average, and anion vacancies' 0.6 eV; formation energies were 0.5 eV off for Schottky and Frenkel pairs, nearly all in halides, and a like calculation of neutral oxygen vacancies was 0.8 eV off."}}, "run_times": {"this_property": ["Our DFT code, r²SCAN single point, 2 runs (18 atoms): 11 s (45 k-points) and 33 s (144 k-points) on 4 vCPUs (Intel Xeon).", "Our DFT code, HSE06 single point with band energies (18 atoms, 18 k-points, bands at 1 k-point): 44 s on 16 vCPUs (AMD EPYC).", "Our DFT code, r²SCAN single point with band energies (18 atoms, 81 k-points, bands at 4 k-points): 22 s on 4 vCPUs (Intel Xeon Platinum 8488C).", "Our DFT code, r²SCAN DFPT Γ-point phonons, permittivity and Born charges with their ground state (18 atoms, 45 k-points, further k-points of its own for the field's response): 25 s on 16 vCPUs (AMD EPYC).", "pydefect, finite-size charge corrections, 56 runs: 2 to 4 s each on 4 vCPUs, summing to 2.2 min.", "Its runs, timed or not, include those on the perfect crystal, and any on an element, but not those behind its hull of competing phases."]}}